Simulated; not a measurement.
{"formula": "Sc6Co16Si7", "space_group": "Fm-3m", "property": "plasma frequency and Fermi velocity", "method": {"name": "r²SCAN", "program": "The DFT code and BoltzTraP2 26.3.1", "known_error": "In our tests on 28 metals, its plasma frequencies missed the measured ones by 13% in the median and were mostly too high, most of all in the magnets Fe and FeSn, at 1.7 and 2.6 times the measured."}, "notes": ["BoltzTraP2 interpolated the bands from 364 irreducible k-points. The sums over the Fermi surface are at 300 K, without spin–orbit coupling. The plasma frequency is Drude's, unscreened. All electrons are taken to have one mean free path λ, which isn't calculated. Correlations that make electrons heavier are left out.", "These are the figures of the magnetic order that is given, and can change much with that order.", "The remaining notes are on the crystal's structure and ground state.", "r²SCAN can give a metal moments that are too large, or that the real one lacks, and can choose the wrong order."], "values": {"plasma_frequency_eV": 1.44, "rms_fermi_velocity_1e5_m_per_s": 1.18, "resistivity_times_mean_free_path_1e-16_ohm_m2": 31.9}, "structure": {"cell": {"a": 11.363}, "sites": [["Sc", "24e", 0.2838, 0, 0], ["Co", "32f", 0.1205, 0.1205, 0.1205], ["Co", "32f", 0.3266, 0.3266, 0.3266], ["Si", "4a", 0, 0, 0], ["Si", "24d", 0, 0.25, 0.25]], "relaxed_in": "r²SCAN", "starting_structure": "a calculated one from the Materials Project"}, "ground_state": {"method": "r²SCAN", "program": "dft", "energy_above_hull_meV_per_atom": 0, "magnetic_order": "antiferromagnetic"}, "notes_on_the_results": {"notes": ["On their own k-mesh, these sums have 0.73 states per eV and atom at the Fermi level."]}, "run_times": {"this_property": ["r²SCAN single point with band energies, 14 runs (29 atoms, 6×6×6 k-mesh, spin-polarised): from 46 s (bands at 16 k-points) to 3.6 min (bands at 182 k-points) on 16 vCPUs (AMD EPYC), summing to 36 min.", "BoltzTraP2, band interpolation and Boltzmann transport, 5 runs (29 atoms, 26 bands): from 3 s (16 irreducible k-points) to 10 s (364 irreducible k-points) on 4 vCPUs (AMD EPYC), summing to 24 s.", "Together these used 9.6 vCPU-hours."]}}